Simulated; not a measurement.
{"formula": "CaMgSe2", "space_group": "P4/mmm", "property": "elastic stiffness", "method": {"name": "r²SCAN, from the stresses under strains of about 1% with the atoms relaxed, at 0 K", "program": "dft", "known_error": "In our tests of r²SCAN on semiconductors and insulators without moments, the bulk modulus was typically 6% from the measured one (167 crystals), and the shear modulus 4%, mostly too high (57)."}, "notes": ["The constants are the independent ones, in Voigt's notation, with x along a and y in the plane of a and b.", "The first three moduli are a polycrystal's, as Hill's means of Reuss's and Voigt's bounds, and they give the sound speeds and the Debye temperature. The hydrostatic bulk modulus is a single crystal's, in the limit of zero pressure. The minimum conductivity is Cahill's estimate of what vibrations alone would carry in the same solid fully disordered, at high temperature, and isn't the crystal's.", "An elastically stable crystal can still have unstable vibrations.", "The remaining notes are on the crystal's structure and ground state.", "The gap in r²SCAN is typically 20 to 30% too narrow, by our tests."], "values": {"bulk_modulus_GPa": 57.5, "shear_modulus_GPa": 39.2, "young_modulus_GPa": 95.8, "poisson_ratio": 0.22, "elastically_stable": true, "elastic_constants_GPa": {"C11": 109, "C12": 37.1, "C13": 26.6, "C33": 119, "C44": 34.4, "C66": 47.0}, "density_g_per_cm3": 3.92, "hydrostatic_bulk_modulus_GPa": 57.5, "bulk_modulus_bounds_GPa": [57.5, 57.5], "shear_modulus_bounds_GPa": [38.8, 39.6], "universal_anisotropy_index": 0.1, "bulk_over_shear_modulus": 1.47, "young_moduli_along_x_y_z_GPa": [93.3, 93.3, 110], "linear_compressibilities_along_x_y_z_per_TPa": [5.8, 5.8, 5.8], "longitudinal_sound_speed_km_per_s": 5.29, "transverse_sound_speed_km_per_s": 3.16, "mean_sound_speed_km_per_s": 3.5, "debye_temperature_K": 363, "minimum_lattice_thermal_conductivity_W_per_m_K": 0.79}, "structure": {"cell": {"a": 4.052, "c": 5.735}, "sites": [["Ca", "1a", 0, 0, 0], ["Mg", "1d", 0.5, 0.5, 0.5], ["Se", "1b", 0, 0, 0.5], ["Se", "1c", 0.5, 0.5, 0]], "relaxed_in": "r²SCAN", "starting_structure": "a calculated one from the Alexandria database"}, "ground_state": {"method": "r²SCAN", "program": "dft", "energy_above_hull_meV_per_atom": 71, "magnetic_order": "none"}, "run_times": {"this_property": ["r²SCAN relaxation in a fixed cell for the elastic constants, 4 runs (4 atoms, 245 k-points, 1 step): 8 to 11 s each on 4 vCPUs (Intel Xeon), summing to 39 s."]}}